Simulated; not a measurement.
{"formula": "Ac2FeNpO8", "space_group": "P-1", "property": "effective masses", "method": {"name": "r²SCAN+U without spin–orbit coupling or phonons, as the bare bands' conductivity masses, averaged over each edge's carriers at 300 K", "program": "The DFT code and BoltzTraP2 26.3.1"}, "notes": ["A carrier's mass is the harmonic mean over directions.", "The distance to the next band is the least at one k-point, among the states within 0.1 eV of the edge.", "A density-of-states mass is that of one band with both spins which would hold as many carriers.", "The moments are held in their order, which a real crystal may have lost at 300 K. Another order, even of nearly the same energy, can halve or double a heavy mass.", "Values are capped at 50 mₑ. A heavier mass is only rough, and the interpolation's noise can make it far too light.", "These masses can depend strongly on the U, and with the same U two codes differed by a quarter in one of our tests. Real carriers in such a crystal may hop as small polarons, which are left out.", "In reality an actinide's 5f bands are much changed by spin–orbit coupling and by correlation, which are left out, so the figures for any edge that is made of them are only a rough guide.", "Coordinates of k are in the reciprocal axes of the conventional cell.", "The remaining notes are on the crystal's structure and ground state.", "In our tests on oxides, the gap in r²SCAN with a U missed measured ones by 0.5 eV on average, and was about as often too wide as too narrow.", "With spin–orbit coupling a gap in r²SCAN+U is usually too narrow, so it needn't be nearer the real one than the gap without.", "r²SCAN+U can choose the wrong magnetic order, or give one to a crystal that really has none."], "caution": "Some of these results are doubtful; see the notes after them.", "values": {"electron_mass_mₑ": 28, "electron_masses_by_direction_mₑ": {"along a": 9.7, "at 8° from c": "over 50", "at 3° from the normal to the ac plane": "over 50"}, "electron_density_of_states_mass_mₑ": 21, "effective_density_of_conduction_states_at_300_K_per_cm3": 2.5e+21, "conduction_bottom_at": "zone-boundary point k = (0.5, 0.5, 0.5)", "distance_to_the_next_conduction_band_of_its_spin_eV": 0.51, "distance_to_the_conduction_bottom_of_the_other_spin_eV": 0.0, "hole_mass_mₑ": 6.8, "hole_masses_by_direction_mₑ": {"at 8° from [01−1]": 4.0, "at 20° from b": 10, "at 6° from the normal to the bc plane": 11}, "hole_density_of_states_mass_mₑ": 5.9, "effective_density_of_valence_states_at_300_K_per_cm3": 3.6e+20, "valence_top_at": "near k = (0.14, 0.37, 0.24)", "distance_to_the_next_valence_band_of_its_spin_eV": 0.03, "distance_to_the_valence_top_of_the_other_spin_eV": 0.09}, "structure": {"cell": {"a": 4.51, "b": 5.42, "c": 7.759, "alpha": 77.99, "beta": 83.21, "gamma": 80.27}, "sites": [["Fe", "1a", 0, 0, 0], ["Ac", "2i", 0.4428, 0.4256, 0.7719], ["Np", "1b", 0, 0, 0.5], ["O", "2i", 0.0118, 0.1533, 0.7563], ["O", "2i", 0.1049, 0.2878, 0.3366], ["O", "2i", 0.3029, 0.7482, 0.9581], ["O", "2i", 0.3948, 0.7871, 0.4928]], "relaxed_in": "r²SCAN+U (U = 2.5 eV on Fe)", "starting_structure": "a calculated one from the Alexandria database"}, "ground_state": {"method": "r²SCAN+U", "program": "dft", "energy_above_hull_meV_per_atom": 112, "magnetic_order": "ferromagnetic", "kind_of_order_is_decided_in_this_method": false}, "notes_on_the_results": {"notes": ["Electrons, whose edge lies at the zone-boundary point k = (0.5, 0.5, 0.5): 9.73 mₑ along a, 180 at 8° from c and 1700 at 3° from the normal to the ac plane, with a harmonic mean of 27.5. Their density-of-states mass, that of one band with both spins which would hold as many carriers as all their valleys do, is 21.4 mₑ. At the edge's own wavevector, the next band of its spin lies 0.54 eV higher. Among the states within 0.1 eV of the edge, that vertical distance falls to about 0.51 eV. The other spin's edge lies at about the same level.", "HSE06 puts the valence top near k = (0.23, 0.08, 0.03), so the holes' masses may differ from these.", "The gap of these bands, 0.94 eV, is well under HSE06's, 2.24, but HSE06 can overstate the gaps of such compounds, so either may be the nearer.", "The remaining notes are on the crystal's structure and ground state.", "The magnetic order is undecided, since the lowest states are too close to rank with confidence."], "on_the_method": {"known_error": "We have no test on magnets or on bands as narrow as its electrons' and holes', whose masses depend strongly on the functional and the U, and whose real carriers often hop as small polarons."}}, "run_times": {"this_property": ["r²SCAN+U single point with band energies, 6 runs (12 atoms, 240 k-points, spin-polarised): from 31 s (bands at 158 k-points) to 89 s (bands at 295 k-points) on 16 vCPUs, summing to 5.9 min.", "BoltzTraP2, band interpolation and Boltzmann transport (12 atoms, 9 bands, 454 irreducible k-points): 12 s on 4 vCPUs (AMD EPYC).", "Together these used 95 vCPU-minutes."]}}